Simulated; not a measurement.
{"formula": "CsK2Mn(PO4)2", "space_group": "C2/m", "property": "magnetic ground state among collinear orders", "method": {"name": "r²SCAN+U (U = 1.7 eV on Mn)", "program": "dft", "known_error": "On oxides and halides with a U in our tests, it told rightly whether a magnet has a net moment or is an antiferromagnet in 158 of 184, missed measured ordered moments by 0.3 μB on average, and gave an order to 10 of 11 that really have none. Its competing phases and elements may have used any of our builds. Put on one zero, their energies agreed within 0.13 meV per atom in nine of ten, but about one magnetic run in fifty ended in another state."}, "notes": ["The moments are spins alone, and a site's is that within a sphere whose radius is about 0.4 of its atom's shortest bond.", "In our tests on oxides, the gap in r²SCAN with a U missed measured ones by 0.5 eV on average, and was about as often too wide as too narrow."], "caution": "Some of these results are doubtful; see the notes after them.", "values": {"magnetic_order": "antiferromagnetic", "kind_of_order_is_decided_in_this_method": true, "net_moment_μB_per_formula_unit": 0.0, "site_moments_μB": {"Mn": [3.42, -3.42]}, "list_of_orders": [{"order": "the ground state's order (spins opposed in all of the Mn–Mn pairs at 5.26 Å, half at 5.47 Å and all at 7.95 Å)", "energy_meV_per_magnetic_atom": -5.4}, {"order": "spins opposed in all of the Mn–Mn pairs at 5.26 Å, half at 5.47 Å and none at 7.95 Å", "energy_meV_per_magnetic_atom": -5.4}, {"order": "spins opposed in none of the Mn–Mn pairs at 5.26 Å, all at 5.47 Å and all at 7.95 Å", "energy_meV_per_magnetic_atom": -4.7}, {"order": "spins opposed in none of the Mn–Mn pairs at 5.26 Å, all at 5.47 Å and none at 7.95 Å", "energy_meV_per_magnetic_atom": -4.6}, {"order": "parallel spins", "energy_meV_per_magnetic_atom": 0}]}, "structure": {"cell": {"a": 9.59, "b": 5.258, "c": 7.948, "beta": 91.5}, "sites": [["Cs", "2a", 0, 0, 0], ["K", "4i", 0.3124, 0, 0.752], ["Mn", "2c", 0, 0, 0.5], ["P", "4i", 0.3532, 0, 0.2995], ["O", "4i", 0.2212, 0, 0.4012], ["O", "4i", 0.3233, 0, 0.1106], ["O", "8j", 0.0552, 0.2589, 0.6617]], "relaxed_in": "r²SCAN+U (U = 1.7 eV on Mn)", "starting_structure": "a calculated one from the Open Quantum Materials Database"}, "ground_state": {"method": "r²SCAN+U", "program": "dft", "energy_above_hull_meV_per_atom": 0}, "notes_on_the_results": {"notes": ["By their coarse meshes of k-points, the list's energies can be several meV off.", "Spins are opposed in all of the Mn–Mn pairs at 5.26 Å and in half at 5.47 Å. The spins form alternating (1 1 −1) layers, 4.0 Å apart.", "This is the lowest state found from six collinear starts. The list's distances and energies, per Mn, are from rougher runs with fewer k-points, on the structure relaxed from parallel spins. With the full k-points, and relaxed only where that promised a gain, this state lies 5.4 meV per Mn below parallel spins. Relaxing this order promised next to no gain, so its structure is the one to which the parallel start relaxed. The list leaves out further states, from 0.0 up.", "The electrons with a U may settle in several states, and this is the lowest that a search found in this cell."]}}